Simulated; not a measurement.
{"formula": "Ga3AlP4", "space_group": "P-43m", "property": "a dopant's or impurity's charge states, levels and formation energy", "of": {"defect": "In on Al's site"}, "series": ["Guests on Al's site in Ga3AlP4 (P-43m)", "In on Al's site in different crystals"], "results": {"r²SCAN": {"method": {"name": "r²SCAN supercell at one k-point, searched from several starting structures in PBEsol, corrected for its size, and set against HSE06's band edges, with the energies of the states that are stable or nearly so from a larger supercell of 96 atoms", "program": "VASP 6.6.1 for the supercells and the alignment of the band edges, and our DFT code for the host's permittivities, gap in HSE06 and competing phases, with our own scripts for the search, the relaxations and the size correction", "known_error": "As it's run here, against 16 measured levels of s and p elements on a site (12 in Si or Ge), this method was 0.09 eV off on average, or 7% of the gap (34% at worst), where guessing mid-gap is 31% off. That passed our mark. It gave no value for 2 more. The tests of the method as it's run here weren't blind: the calculation, and our rules for which values count, were refined after results on those cases had been seen, though nothing was fitted to them. Formation energies were checked only for 8 interstitial 3d metals in Si, and were 0.43 eV (16%) from measured ones on average, and mostly too low.", "formation_energies": "They are VASP's, all shifted by under 0.01 eV, which is our DFT code's difference from it on single points at a charge of 0, each with its own elements. That is because VASP's PAW files here are lighter."}, "values": {"host_band_gap_in_HSE06_eV": 2.29, "stable_charges": [0], "transition_levels": [], "formation_energy_with_fermi_level_at_valence_band_top_eV": {"0": 0.2}, "formation_energy_with_fermi_level_in_mid_gap_eV": 0.2, "growth_for_these_energies": {"favours_the_defect": "most", "chemical_potentials_from_elements_at_0_K_eV": {"In": 0.0, "Al": -0.74}, "in_equilibrium_with": ["solid InP from the Materials Project", "solid AlP from the Materials Project"]}}, "bader_charges": {"method": "Bader's partition of r²SCAN's density in our DFT code, on VASP's structures and spins, in units of e. They are usually much smaller than formal charges.", "by_the_cell's_charge": {"0": {"guest": 0.95, "atom_that_it_replaces": 2.21, "nearest_neighbours": [{"element": "P", "count": 4, "mean_charge": -0.93, "in_the_perfect_crystal": -1.24}]}}}, "second_code": {"method": "Our DFT code repeated the stable states in r²SCAN as single points on VASP's structures and spins, with its own PAW files and its own energies of the elements. It then searched each for a lower electronic state, with the spin free and the atoms held. The structures, the band edges, any change in a larger supercell and any hydrogen-like estimate are taken from the first calculation, so those aren't checked.", "formation_energy_from_the_elements_in_mid_gap": {"VASP_eV": 0.93, "dft_eV": 0.93, "difference_as_percent": -0.1}, "search_by_charge": {"0": "It found no state more than 0.05 eV lower."}}}, "HSE06": {"method": {"name": "HSE06 supercell at one k-point, with the atoms relaxed from where r²SCAN left them after a search in PBEsol, and corrected for its size, with r²SCAN's changes of energy in a larger supercell of 96 atoms", "program": "Our DFT code, after the semilocal runs in VASP 6.6.1, with our own scripts for the search, the relaxations and the size correction", "known_error": "As it's run here, against 18 measured levels of s and p elements on a site (13 in Si or Ge), this method was 0.08 eV off on average, or 9% of the gap (36% at worst), and mostly too high, where guessing mid-gap is 32% off. That passed our mark. The tests of the method as it's run here weren't blind: the calculation, and our rules for which values count, were refined after results on those cases had been seen, though nothing was fitted to them."}, "values": {"host_band_gap_eV": 2.29, "stable_charges": [0], "transition_levels": []}}, "DD-RSH-CAM": {"method": {"name": "DD-RSH-CAM supercell at one k-point, with the atoms relaxed from where r²SCAN left them after a search in PBEsol, and corrected for its size, with r²SCAN's changes of energy in a larger supercell of 96 atoms", "program": "Our DFT code, after the semilocal runs in VASP 6.6.1, with our own scripts for the search, the relaxations and the size correction", "known_error": "As it's run here, against 16 measured levels of s and p elements on a site (13 in Si or Ge), this method was 0.10 eV off on average, or 10% of the gap (42% at worst), and mostly too high, where guessing mid-gap is 31% off. That passed our mark. It gave no value for 2 more. The tests of the method as it's run here weren't blind: the calculation, and our rules for which values count, were refined after results on those cases had been seen, though nothing was fitted to them."}, "values": {"host_band_gap_eV": 2.37, "stable_charges": [0], "transition_levels": []}}}, "agreement": "The functionals r²SCAN, HSE06 and DD-RSH-CAM agree that this defect stays neutral, with no donor or acceptor level. These results aren't independent: the hybrids start from r²SCAN's structures and spins, or from each other's, and try no other charge, and r²SCAN takes HSE06's band edges.", "formation_energy_from_the_elements_in_mid_gap": {"about": "The guest comes from its element at 0 K, and any atom that it replaces returns to its own, so no compound limits their chemical potentials. The Fermi level is in the middle of HSE06's gap, and each method has its own lowest charge there. The elements have r²SCAN's structures and magnetic orders in each method, but for weak moments and moves worth under 0.05 eV, and any change that r²SCAN found in a larger supercell is added in each. Unless it's noted otherwise, the r²SCAN and rev-vdW-DF2 values are VASP's, shifted by our DFT code's difference from it on single points in r²SCAN. The HSE06 value comes from the same code and supercells as its levels, with no dispersion forces. The rev-vdW-DF2 value comes from single points in VASP on r²SCAN's structures and spins, at each charge within 0.5 eV of the lowest in r²SCAN. HSE06's and rev-vdW-DF2's formation energies haven't been checked against measurements.", "r²SCAN": {"program": "VASP, shifted towards our DFT code", "charge": 0, "energy_eV": 0.93}, "HSE06": {"program": "our DFT code", "charge": 0, "energy_eV": 1.01, "by_charge_with_fermi_level_at_valence_band_top_eV": {"0": 1.01}}, "rev-vdW-DF2": {"program": "VASP, shifted towards our DFT code", "charge": 0, "energy_eV": 1.15}, "agreement": {"on_the_sign": "they agree", "spread_eV": 0.22, "spread_as_percent_of_the_mean_size": 21}}, "explaining_quantities": {"about": "These are for the first supercell, and the charges that came out stable, except those whose energy is only an estimate. Each functional relaxes from the last one's structure, and stops once it's predicted to gain under 8 meV more (16 in r²SCAN, after its first step), so distances may be a few hundredths of an Å off its own minimum, or still the last one's. One k-point can split bonds that should be equal, by as much as 6% for a soft centre in a narrow gap, and so a splitting of that size doesn't show a real distortion. A guest's move off its site may be false too. Orbitals are Kohn–Sham ones at the supercell's one k-point, which misses the band edges, and count from that functional's own valence-band top with no correction for the cell's charge, so they aren't transition levels. The nearest atoms needn't all be bonded.", "host_band_edges_on_r²SCAN's_structure_with_the_mean_potentials_aligned": {"r²SCAN": {"valence_band_top_eV": 0.0, "conduction_band_bottom_eV": 1.89}, "HSE06": {"valence_band_top_eV": -0.26, "conduction_band_bottom_eV": 2.03}}, "host_static_permittivity_in_r²SCAN_principal_values": [10.9, 10.9, 10.9], "r²SCAN": {"moments_and_shares": "within VASP's atomic spheres", "nearest_atoms_of_the_replaced_atom_Å": {"P": [2.36, 2.36, 2.36, 2.36]}, "by_charge": {"0": {"nearest_atoms_Å": {"P": [2.49, 2.49, 2.49, 2.49]}, "guest_off_its_site_Å": 0.0, "largest_move_of_a_host_atom_Å": 0.13, "the_cell's_moment_μB": 0, "highest_filled_orbital": {"eV": -0.58, "percent_on_the_guest": 4}, "lowest_empty_orbital": {"eV": 2.1, "percent_on_the_guest": 3}}}}, "HSE06": {"moments_and_shares": "Hirshfeld's and Voronoi's, in our DFT code", "nearest_atoms_of_the_replaced_atom_Å": {"P": [2.36, 2.36, 2.36, 2.36]}, "by_charge": {"0": {"no_atom_moved_in_this_functional": true, "nearest_atoms_Å": {"P": [2.49, 2.49, 2.49, 2.49]}, "guest_off_its_site_Å": 0.0, "largest_move_of_a_host_atom_Å": 0.13, "the_cell's_moment_μB": 0, "highest_filled_orbital": {"eV": -0.62, "percent_on_the_guest": 2}, "lowest_empty_orbital": {"eV": 2.53, "percent_on_the_guest": 2}}}}, "DD-RSH-CAM": {"moments_and_shares": "Hirshfeld's and Voronoi's, in our DFT code", "nearest_atoms_of_the_replaced_atom_Å": {"P": [2.35, 2.35, 2.35, 2.35]}, "by_charge": {"0": {"nearest_atoms_Å": {"P": [2.51, 2.51, 2.51, 2.51]}, "guest_off_its_site_Å": 0.0, "largest_move_of_a_host_atom_Å": 0.16, "the_cell's_moment_μB": 0, "highest_filled_orbital": {"eV": -0.59, "percent_on_the_guest": 3}, "lowest_empty_orbital": {"eV": 2.65, "percent_on_the_guest": 2}}}}}, "structure": {"host": {"relaxed_in": "r²SCAN", "relaxed_by": "our DFT code", "cell": {"a": 5.459}, "sites": [["Ga", "3c", 0, 0.5, 0.5], ["Al", "1a", 0, 0, 0], ["P", "4e", 0.25, 0.25, 0.25]], "starting_structure": "an ordered model of a disordered alloy, made by putting other elements into a structure from the Materials Project or the Crystallography Open Database and relaxing it with the learned potential PET-OMat"}, "defect_in_r²SCAN": {"supercell_vectors_Å": [[-5.459, -5.459, 5.459], [-5.459, 5.459, 5.459], [-5.459, 0.0, -10.919]], "the_16_nearest_atoms_from_the_guest_by_charge_Å": {"0": [["P", 1.44, -1.44, -1.44], ["P", -1.44, -1.44, 1.44], ["P", 1.44, 1.44, 1.44], ["P", -1.44, 1.44, -1.44], ["Ga", 2.75, 0.0, -2.74], ["Ga", -2.75, 0.0, 2.74], ["Ga", 2.75, -2.75, 0.0], ["Ga", -2.75, -2.75, 0.0], ["Ga", -2.75, 0.0, -2.75], ["Ga", -2.75, 2.75, 0.0], ["Ga", 0.0, -2.75, -2.75], ["Ga", 0.0, -2.75, 2.75], ["Ga", 2.75, 0.0, 2.76], ["Ga", 2.75, 2.75, 0.0], ["Ga", 0.0, 2.76, 2.75], ["Ga", 0.0, 2.76, -2.75]]}}}, "notes": {"on all the methods": ["Charges from +2 to −2 were calculated, in a supercell of 48 atoms whose images lie 9.5 Å apart. There, at one mean-value k-point, away from Γ, VASP relaxed 20 defect structures with PBEsol, and then, with r²SCAN, the best at each charge that the defect held. A relaxation stops, often at its first step in the second functional, once it is predicted to gain under 4 meV more in the first or 8 meV in the second (16 after its first step), and that gain is counted. One that runs out of steps may have up to 50 meV left. The size correction (after Kumagai and Oba) uses a static permittivity of 10.9. Of the structures in PBEsol, 4 began from random distortions, at a charge of 0. Where PBEsol left other forms near the best there, the lowest few were relaxed in r²SCAN too. Last, one in PBEsol began from the best structure of a nearby charge. That stage found no clearly lower state that is counted.", "An electron that might trap itself beside it wasn't sought.", "Only the nearest neighbours are listed, so longer bonds may be left out.", "Every value leaves out spin–orbit coupling, which in r²SCAN narrows the host's gap by 0.02 eV (1%).", "The host was relaxed with its symmetry kept. On a coarser k-mesh that both codes took, VASP's gap with the supercell's PAW files differs from our DFT code's in HSE06 by +0.000 eV (+0.0%), and in DD-RSH-CAM by +0.007 eV (+0.3%).", "DD-RSH-CAM's share of exact exchange comes from the electronic permittivity in r²SCAN, and wasn't made self-consistent. Fitted to the screening in the random-phase approximation on r²SCAN's bands, its inverse range is 1.25 Å⁻¹.", "The search can still miss a lower structure. In 91 settled defects of a random sample, twelve further random starting structures at each charge that they held lowered the least energy at some Fermi level by over 0.1 eV in 11, in r²SCAN's first supercell. The median of those falls was 0.4 eV (17% of the gap), and the largest 1.9 eV. Counting unstable charges too, 27 of 424 states fell by over 0.1 eV. This record's values include no such further random structures.", "To scale any error here, 0.1 eV is 4.4% of this crystal's gap in HSE06. The tests and other runs of ours that the methods' notes cite mostly used earlier builds of the programs."], "on r²SCAN": ["Aligned by the mean electrostatic potential, HSE06's valence-band top lies 0.26 eV below r²SCAN's, and its conduction-band bottom 0.14 eV above r²SCAN's, whose gap is 1.89 eV with the supercell's settings. Unless it is said below, a deep level stays put while those edges move, so its depth changes by that edge's shift.", "With r²SCAN, VASP also relaxed the states that are stable or nearly so in a larger supercell, of 96 atoms whose images lie 13.4 Å apart, and corrected them likewise. That changed their energies by 0.00 eV at 0. The results include those changes, while the structures are the first cell's. Any other charge takes the change of the nearest one that was repeated. Counting from the valence-band top, the first cell alone gave no level in the gap.", "The defect is neutral at every Fermi level, with no level in the gap.", "At a charge of 0, it has 4 P at 2.49 Å, where Al had 4 P at 2.36 Å.", "These energies put the crystal 3 meV per atom above its competing phases of other formulas, which is within the functional's error, so it is taken as level with them, which narrows the chemical potentials' range or fixes them.", "With the Fermi level at the valence-band top, the formation energy is 2.39 eV at a charge of +2. By these runs that charge is never stable, and in a larger cell the defect may not keep it.", "The chemical potentials rest on energies at 0 K in r²SCAN, by our DFT code, of the elements, the host and any competing phases, each relaxed within its symmetry and searched for lower magnetic states in small cells. Those phases were picked from lists of known and predicted crystals by earlier calculations and learned potentials' estimates, so one may have been missed. Unmeasured cells that seem to be only the host with a little of the guest weren't counted.", "The formation energy depends only on the difference between the two chemical potentials, and other pairs may give the same."], "on HSE06": ["Our DFT code then relaxed the perfect cell and two of the defect's structures in HSE06, on the same lattice. The perfect cell's atoms hardly moved. The valence-band top and the gap of 2.29 eV are HSE06's by our DFT code for the crystal's own cell, whose atoms were relaxed likewise, but on a k-mesh and with its symmetry kept. That hardly changed the gap.", "At each structure's end our DFT code searched for a lower electronic state, with the net spin free. The atoms were held in that search, so it can miss a state that is lower only once they have moved. For the states that count it found none more than 0.03 eV lower.", "With r²SCAN, VASP also relaxed the states that are stable or nearly so in a larger supercell, of 96 atoms whose images lie 13.4 Å apart, and corrected them likewise. That changed their energies by 0.00 eV at 0. HSE06 wasn't run in that cell, and its energies at those charges are given the same changes. Any other charge takes the change of the nearest one that was repeated.", "The defect is neutral at every Fermi level, with no level found in the gap. No positive state was found to be stable in the gap. No negative state was found to be stable in the gap.", "Counting from the valence-band top, the study from r²SCAN's energies, in the same gap, has no level in the gap.", "At a charge of 0, it has 4 P at 2.49 Å, where Al had 4 P at 2.36 Å.", "The defect's own relaxation in HSE06 gained 0.02 eV at +2 and 0.00 eV at 0."], "on DD-RSH-CAM": ["Our DFT code then relaxed the perfect cell and two of the defect's structures in DD-RSH-CAM, on the same lattice. The perfect cell's atoms moved by up to 0.01 Å, which gained 0.01 eV, and the defect's structures were given the same moves beforehand. The valence-band top and the gap of 2.38 eV are DD-RSH-CAM's by our DFT code for the crystal's own cell, whose atoms were relaxed likewise, but on a k-mesh and with its symmetry kept. That widened the gap by 0.01 eV. DD-RSH-CAM's share of exact exchange falls from 100% at short range to 11% at long range, which is the inverse of the crystal's electronic permittivity, and is half way between at 0.4 Å.", "At each structure's end our DFT code searched for a lower electronic state, with the net spin free. The atoms were held in that search, so it can miss a state that is lower only once they have moved. For the states that count it found none more than 0.03 eV lower.", "With r²SCAN, VASP also relaxed the states that are stable or nearly so in a larger supercell, of 96 atoms whose images lie 13.4 Å apart, and corrected them likewise. That changed their energies by 0.00 eV at 0. DD-RSH-CAM wasn't run in that cell, and its energies at those charges are given the same changes. Any other charge takes the change of the nearest one that was repeated.", "The defect is neutral at every Fermi level, with no level found in the gap. No positive state was found to be stable in the gap. No negative state was found to be stable in the gap.", "Counting from the valence-band top, the study from r²SCAN's energies, in HSE06's gap of 2.3 eV, has no level in the gap.", "At a charge of 0, it has 4 P at 2.51 Å, where Al had 4 P at 2.35 Å.", "The defect's own relaxation in DD-RSH-CAM gained 0.03 eV at +2 and 0.01 eV at 0."]}, "run_times": ["HSE06 single point, with a search for lower states, in our DFT code (48 atoms): 96 s on 8 vCPUs (AMD EPYC).", "HSE06 relaxation, with a search for lower states, in our DFT code, 3 runs (48 atoms): 35 to 90 s each on 8 vCPUs (AMD EPYC).", "HSE06 band edges of the host in our DFT code (8 atoms): 6 s on 16 vCPUs (AMD EPYC).", "HSE06 relaxation of the host's own cell in our DFT code (8 atoms): 9 s on 8 vCPUs (AMD EPYC).", "HSE06 band edges of the host in our DFT code (8 atoms): 7 s on 8 vCPUs (AMD EPYC).", "DD-RSH-CAM single point, with a search for lower states, in our DFT code (48 atoms): 88 s on 8 vCPUs (AMD EPYC).", "DD-RSH-CAM relaxation, with a search for lower states, in our DFT code, 3 runs (48 atoms): 55 to 185 s each on 8 vCPUs (AMD EPYC, Intel Xeon).", "DD-RSH-CAM band edges of the host in our DFT code (8 atoms): 7 s on 16 vCPUs (AMD EPYC).", "DD-RSH-CAM relaxation of the host's own cell in our DFT code (8 atoms): 35 s on 8 vCPUs (Intel Xeon).", "DD-RSH-CAM band edges of the host in our DFT code (8 atoms): 15 s on 8 vCPUs (AMD EPYC).", "HSE06 single point of a reference in our DFT code, 2 runs (1 atoms): 11 to 15 s each on 8 vCPUs (AMD EPYC).", "r²SCAN single point, with a search for lower states, in our DFT code, 2 runs (48 atoms): 35 to 63 s each on 8 vCPUs (Intel Xeon).", "r²SCAN single point of a reference in our DFT code, 2 runs (1 atoms): 4 to 7 s each on 8 vCPUs (AMD EPYC, Intel Xeon)."]}